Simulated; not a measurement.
{"formula": "K3PuF6", "space_group": "P2_1/c", "property": "band gap", "method": {"name": "HSE06, without phonons or spin–orbit coupling", "program": "dft", "known_error": "We have no test on such magnets, and in our tests on four magnetic dioxides of actinides HSE06 missed the measured gap by 0.3 eV on average."}, "notes": ["Spin–orbit coupling, which is left out, splits a partly filled f shell, and may change this gap markedly.", "The remaining notes are on the crystal's structure and ground state.", "A partly filled 5f shell has several states in r²SCAN, and a calculation can end in one that is up to 0.1 eV per atom above the lowest, with another gap and another ranking of the magnetic orders.", "r²SCAN puts the filled 5f levels of plutonium too high and the empty ones too low, so the real gap may be much wider than r²SCAN's, as it was by 1.5 to 2 eV in our tests of three dioxides.", "r²SCAN can choose the wrong magnetic order, or give one to a crystal that really has none."], "caution": "The crystal's structure or ground state is in some doubt; see the notes after the results.", "values": {"band_gap_eV": 3.69, "gap_type": "direct", "valence_top_at": "Γ", "conduction_bottom_at": "Γ", "least_direct_gap_eV": 3.69, "band_gap_with_spin_orbit_eV": null}, "structure": {"cell": {"a": 6.448, "b": 6.66, "c": 10.852, "beta": 123.51}, "sites": [["K", "2a", 0, 0, 0], ["K", "4e", 0.2136, 0.054, 0.7334], ["Pu", "2d", 0.5, 0, 0.5], ["F", "4e", 0.1626, 0.1744, 0.4554], ["F", "4e", 0.2284, 0.7281, 0.4107], ["F", "4e", 0.4016, 0.0784, 0.2697]], "relaxed_in": "r²SCAN", "starting_structure": "a calculated one from the Alexandria database"}, "ground_state": {"method": "r²SCAN", "program": "dft", "energy_above_hull_meV_per_atom": 37, "band_gap_eV": 1.41, "band_gap_with_spin_orbit_eV": 1.17, "magnetic_order": "ferromagnetic", "kind_of_order_is_decided_in_this_method": false}, "notes_on_the_results": {"notes": ["Both edges belong to the majority spin.", "HSE06 with spin–orbit coupling isn't set up here for magnets. The change that the coupling makes in r²SCAN would leave a gap of 3.45 eV, but what it does to this partly filled shell there needn't hold in HSE06.", "The remaining notes are on the crystal's structure and ground state.", "The ground state's moments on plutonium are the spins alone, without the orbital moments that spin–orbit coupling brings. The real moments on plutonium, and their order, may be quite different, or they may vanish.", "The magnetic order is undecided, since the lowest states are too close to rank with confidence."]}, "run_times": {"this_property": ["HSE06 single point with band energies, 2 runs (20 atoms, 24 k-points, bands at 6 k-points, spin-polarised): 9.2 to 22 min each on 16 vCPUs.", "PBEsol+U single point, 2 runs (20 atoms, 8 k-points, spin-polarised): 16 to 34 s each on 4 vCPUs (AMD EPYC).", "PBEsol+U search for the lowest filling of the orbitals (20 atoms, 8 k-points, spin-polarised, light settings): 3.3 min on 4 vCPUs (Intel Xeon).", "Together these used 8.5 vCPU-hours."]}}